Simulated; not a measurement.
{"material": "amorphous Zr₆₀Mg₄₀ oxide", "nominal_atomic_percent": {"Mg": 15.38, "O": 61.54, "Zr": 23.08}, "how_its_cells_were_made": "The learned potential PET-MAD-S 1.6 cooled 6 melts of about 100 atoms (starting temperature 3400 to 4000 K) at 75 to 710 K/ps, with its pressure corrected to DFT's, to 45% of their starting temperature, and then to 300 K in a few ps. VASP, in r²SCAN+rVV10 without spin, then relaxed each glass's atoms and volume at 0 K. Springs kept the hot anions from pairing. So fast a quench leaves more disorder than a real glass has, and the composition may really crystallise or unmix.", "cell": "Number 6 of 6. One cell's values scatter about the glass's.", "atoms_in_the_cell": {"Mg": 15, "O": 61, "Zr": 23}, "structure": {"method": "A learned potential's quench, last relaxed in r²SCAN+rVV10 by our DFT code.", "cubic_cell_side_angstrom": 10.594, "positions_angstrom": {"Mg": [[0.67, 1.48, 5.28], [5.84, 5.82, 3.19], [6.98, 8.79, 5.55], [9.57, 9.48, 6.91], [3.18, 1.29, 3.22], [2.2, 8.12, 6.98], [5.75, 4.32, 8.46], [1.85, 0.42, 8.56], [2.61, 5.99, 4.66], [6.0, 0.45, 2.83], [5.47, 3.25, 1.66], [1.22, 3.38, 3.31], [8.06, 4.55, 5.89], [8.05, 2.28, 10.32], [4.76, 8.63, 8.66]], "O": [[9.01, 1.56, 8.43], [0.12, 10.43, 2.83], [8.61, 8.59, 4.45], [8.05, 10.54, 5.98], [9.7, 5.1, 2.05], [7.57, 1.48, 3.53], [4.33, 2.27, 0.49], [0.99, 6.89, 8.15], [7.08, 4.31, 3.94], [9.28, 5.73, 4.84], [2.25, 2.52, 4.7], [6.83, 5.56, 9.67], [6.43, 8.09, 9.99], [2.41, 8.12, 2.68], [7.35, 3.57, 1.17], [10.38, 7.65, 2.75], [7.05, 2.85, 6.1], [6.49, 2.56, 8.89], [0.61, 9.52, 8.03], [3.68, 6.84, 7.72], [3.35, 1.95, 8.67], [1.78, 4.09, 8.55], [1.1, 1.88, 7.13], [1.78, 5.22, 3.16], [10.55, 10.26, 5.29], [6.08, 8.1, 7.19], [10.1, 2.54, 4.01], [7.56, 9.73, 2.31], [3.23, 9.68, 7.58], [4.89, 7.7, 1.91], [4.54, 4.27, 6.84], [4.15, 4.82, 9.72], [4.98, 2.21, 3.28], [8.51, 9.15, 8.81], [4.87, 5.03, 1.74], [3.64, 7.65, 5.26], [9.32, 3.84, 9.89], [9.33, 1.9, 1.32], [6.19, 7.28, 4.47], [9.12, 7.44, 7.03], [9.69, 9.8, 0.38], [9.66, 4.32, 7.08], [4.52, 5.16, 4.55], [1.86, 2.12, 1.83], [7.33, 6.44, 1.81], [1.75, 4.87, 0.4], [9.21, 6.9, 10.0], [1.41, 7.44, 0.14], [4.29, 1.89, 6.0], [1.74, 4.93, 6.05], [0.95, 1.92, 9.9], [1.05, 7.53, 5.39], [3.82, 7.44, 10.15], [6.83, 5.61, 7.07], [5.58, 9.97, 4.66], [1.65, 10.04, 10.56], [6.85, 0.66, 0.06], [5.71, 0.21, 7.71], [4.14, 10.24, 2.28], [4.39, 9.97, 10.1], [2.77, 10.17, 4.59]], "Zr": [[10.57, 8.54, 9.61], [8.86, 10.52, 3.87], [5.41, 3.33, 4.94], [10.44, 3.03, 8.44], [0.37, 0.83, 1.02], [8.62, 6.9, 3.39], [8.44, 5.26, 0.36], [5.33, 6.32, 0.37], [2.45, 6.04, 9.31], [4.42, 8.57, 3.61], [7.66, 9.5, 0.27], [10.58, 6.04, 6.47], [2.62, 3.11, 10.41], [0.92, 6.21, 1.78], [8.54, 3.1, 2.87], [5.06, 6.38, 6.28], [5.06, 1.17, 9.55], [3.19, 8.97, 0.79], [2.69, 3.24, 6.73], [7.38, 1.34, 7.31], [4.25, 10.55, 6.13], [1.06, 9.0, 4.01], [7.63, 7.24, 8.4]]}}, "density": {"method": "The volume that VASP's r²SCAN+rVV10 gave after the learned potential's quench.", "known_error": "It was 4% from the measured density (root mean square) in 45 oxide glasses and dense films.", "g_per_cm3": 4.8}, "thermal_conductivity": {"method": "Calculated by the harmonic theory of Allen and Feldman, in r²SCAN+rVV10 without spin, by our plane-wave PAW DFT code. That relaxed the cell's atoms again at its volume, to 0.003 eV/Å, and found its force constants by perturbation theory, at 500 eV and Γ. They were interpolated to 4×4×4 wavevectors, with the long-ranged forces of the Born charges. A mode's diffusivity sums its couplings to the others by the heat flux, and we gave that sum's delta function a Gaussian's standard deviation of 1.2 meV, which is four spacings of the lower half of the modes. The modes have Bose–Einstein statistics, and the structure is frozen at every temperature. Anharmonicity, the long free paths of sound waves, any electrons' heat and a film's interfaces are left out.", "known_error": "It usually reads low, and it failed its check on films. For about 55 bulk oxide glasses at room temperature, it gave a median 0.8 of the measured value, and 0.65 to 1.1 for eight in ten. About a quarter of those were measured as diffusivities, which we multiplied by our own heat capacities. For 19 oxide and nitride films the median was 0.8 too, but that range was 0.5 to 1.6, and it predicted the changes between one laboratory's films no better than assuming none. In–Zn and In–Ga–Zn oxides read 0.45 to 0.75, and no oxide of Hf or Zr could be checked. Other temperatures are nearly unchecked, and the cold values can be much lower still, as Si₃N₄'s was at 100 K.", "at_300_k_w_per_m_k": 1.11, "along_x_y_and_z_at_300_k_w_per_m_k": [1.11, 1.1, 1.12], "by_temperature_w_per_m_k": {"100 K": 0.518, "150 K": 0.754, "200 K": 0.919, "250 K": 1.03, "300 K": 1.11, "400 K": 1.21, "500 K": 1.26, "600 K": 1.29}}, "dielectric_response": {"method": "Perturbation theory in r²SCAN+rVV10 by our DFT code, on a shifted 2×2×2 mesh, with the ions' part from the harmonic modes at Γ. One soft mode can dominate that part in a cell.", "known_error": "These weren't themselves checked against measurements. In 356 oxide cells both constants were a median 2% above those of a method in VASP, whose static constant erred by about 25% against measured oxides. That one was 1.6 to 1.8 times too high for five of nine films with much La or Zr, and only 0.4 to 0.6 of the four highest measured constants, those of Nb₂O₅, SrTa₂O₆, LaLuO₃ and a bismuth borate.", "electronic_dielectric_constant": 4.15, "static_dielectric_constant": 22.6, "mean_born_charges_e": {"Mg": 2.14, "O": -2.42, "Zr": 5.01}}, "notes_on_the_results": {"remarks": ["1 of the 6 melts showed Bragg peaks at first, and ended amorphous only when cooled again, faster."]}, "run_times": ["r²SCAN+rVV10 relaxation, perturbation theory with a field and Allen–Feldman sums in our DFT code (99 atoms): 525 s on 16 vCPUs (AMD EPYC)."]}